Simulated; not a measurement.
{"formula": "CaPdF5", "space_group": "C2/c", "property": "altermagnetism and spin splitting", "method": {"name": "r²SCAN", "program": "dft", "known_error": "Its classing of a given order agreed with a second analysis for all 137 antiferromagnets in our tests, and r²SCAN overstated the largest splitting by 40% in the one metal that we set against photoemission (Yang et al., arXiv:2405.12575)."}, "notes": ["These values belong to the calculated collinear order, which may well not be the real one, and another order would have others.", "A mean splitting is over a k-mesh with points where symmetry allows no splitting, which in our tests made it typically 5% too low, and can hide most of a small one.", "The remaining notes are on the crystal's structure and ground state.", "r²SCAN can choose the wrong magnetic order, or give one to a crystal that really has none."], "caution": "Some of these results are doubtful; see the notes after them.", "values": {"is_altermagnet": true, "largest_spin_moment_within_a_sphere_μB": 0.52, "wave_type": "d", "mean_splitting_in_the_top_1_eV_of_filled_states_eV": 0.005, "mean_splitting_in_the_bottom_1_eV_of_empty_states_eV": 0.004, "largest_splitting_in_those_filled_states_eV": 0.012, "is_clearly_below_other_sorts_of_order": false, "best_other_order_less_best_altermagnet_meV_per_magnetic_atom": -0.1}, "structure": {"cell": {"a": 9.207, "b": 6.43, "c": 8.121, "beta": 116.32}, "sites": [["Ca", "4e", 0, 0.4574, 0.25], ["Pd", "4a", 0, 0, 0], ["F", "4e", 0, 0.0972, 0.25], ["F", "8f", 0.0082, 0.3055, 0.972], ["F", "8f", 0.2338, 0.0145, 0.6202]], "relaxed_in": "r²SCAN", "starting_structure": "a guess, made by putting other elements into another crystal's structure, and relaxing or resizing it with learned potentials"}, "ground_state": {"method": "r²SCAN", "program": "dft", "energy_above_hull_meV_per_atom": 23, "magnetic_order": "antiferromagnetic"}, "notes_on_the_results": {"notes": ["In the calculated order, spins are opposed in all of the Pd–Pd pairs at 4.06 Å and in half at 5.61 Å. The real crystal's pattern can be another.", "It is an altermagnet, of d-wave type. No translation or inversion takes one spin's atoms to the other's, but a twofold rotation does. So the two spins' bands are split, with a sign that changes across two surfaces through Γ. Of the orders that were searched, the best that isn't an altermagnet lies within 0.5 meV per Pd of it, which is too close to rank. That compares the best order of each sort on the structure and k-points of the search's rougher runs, and so leaves out what each gains by relaxing. The two oppose about the same shares of the near pairs of spins, so a list of orders by those shares may show them as one. An order that alternates from cell to cell is no altermagnet. For each of the 5 distinct ways to double the cell, the one that is most like this order was also run, with no atom moved from this order's own relaxed structure. The lowest of those, which alternates across the (110) planes, lies within 0.5 meV per Pd of it, which is too close to rank. The energy that is given for the best other order counts the lowest of the doubled cells too.", "The splittings leave out spin–orbit coupling, and are between each band and the same band of the other spin at its k-point. The largest splitting found in the top 1 eV of the filled states is 0.012 eV, between −0.01 and 0.00 eV from the valence top, at the zone-boundary point k = (0.5, 0.5, −0.5). Bands are paired in order of energy, which understates a splitting where they cross. Here k is in the reciprocal axes of the conventional cell.", "The remaining notes are on the crystal's structure and ground state.", "Without a U, the gap in r²SCAN of a compound with moments on an open d shell can be several times too narrow."]}, "run_times": {"this_property": ["r²SCAN single point, 6 runs (spin-polarised): from 11 s (14 atoms, 96 k-points) to 23 s (28 atoms, 48 k-points) on 16 vCPUs (AMD EPYC), summing to 1.8 min."]}}